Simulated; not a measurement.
{"formula": "Ag4HgSi2S7", "space_group": "Cc", "property": "spin–orbit splittings at the band edges", "method": {"name": "r²SCAN with spin–orbit coupling", "program": "dft", "known_error": "In our tests on 11 semiconductors with no atom heavier than tellurium, r²SCAN's split-off energies were typically 5% under the measured ones (in Carrier and Wei, arXiv:cond-mat/0403409), while its gaps are usually too narrow, and its spin splittings have had only one test against measurement (Sakano et al., arXiv:1205.3005)."}, "notes": ["The bands, and so the gap, were made self-consistent with spin–orbit coupling, with no atom moved.", "Coordinates of k are in the reciprocal axes of the conventional cell.", "The remaining notes are on the crystal's structure and ground state.", "r²SCAN puts Cu's and Ag's filled d levels too high, so such a compound's gap is typically 0.6 to 1.1 eV too narrow, and can close."], "values": {"r²SCAN_gap_without_the_coupling_eV": 1.33, "r²SCAN_gap_with_the_coupling_eV": 1.33, "valence_top_at": "near k = (0.04, 0.54, 0)", "conduction_bottom_at": "Γ", "valence_spin_splitting_meV": 4, "conduction_spin_splitting_meV": 0, "conduction_spin_splitting_coefficient_α_eV_Å": "under 0.05"}, "structure": {"cell": {"a": 17.298, "b": 6.697, "c": 10.551, "beta": 92.41}, "sites": [["Ag", "4a", 0, 0.0954, 0], ["Ag", "4a", 0.0646, 0.2739, 0.3649], ["Ag", "4a", 0.2174, 0.3046, 0.0668], ["Ag", "4a", 0.2758, 0.1708, 0.4532], ["Hg", "4a", 0.4316, 0.1592, 0.1908], ["Si", "4a", 0.1395, 0.1824, 0.7101], ["Si", "4a", 0.3482, 0.3282, 0.7813], ["S", "4a", 0.0545, 0.3259, 0.8217], ["S", "4a", 0.1091, 0.1144, 0.1686], ["S", "4a", 0.1616, 0.3414, 0.5456], ["S", "4a", 0.2436, 0.1739, 0.8443], ["S", "4a", 0.316, 0.3674, 0.2509], ["S", "4a", 0.3888, 0.1913, 0.6142], ["S", "4a", 0.4277, 0.2799, 0.9348]], "relaxed_in": "r²SCAN", "starting_structure": "a guess, made by putting other elements into another crystal's structure, and relaxing or resizing it with learned potentials"}, "ground_state": {"method": "r²SCAN", "program": "dft", "energy_above_hull_meV_per_atom": 3, "magnetic_order": "none"}, "notes_on_the_results": {"notes": ["Without the coupling, neither edge is a threefold level that lies clear of the other bands, so no split-off energy is given.", "Spins at the valence edge: the band's two branches lie 4.4 meV apart. The edge lies 0.171 Å⁻¹ from the zone-boundary point k = (0.5, 0.5, 0), where time reversal makes them meet, and 12 meV higher than the band there. That is more than the splitting, so the edge has been moved by something else, and no linear coefficient describes it. Close to that point the band's branches part by 2αk, with α of 0.05 eV Å roughly along [0 3 −1] and next to nothing across it, which doesn't count as the edge's.", "Spins at the conduction edge: the band's two branches lie within 1 meV of each other. Near Γ they have no splitting that is linear in k, or one with a coefficient under 0.05 eV Å. The fit gives about 0.030, which is too small to be resolved here."]}, "run_times": {"this_property": ["r²SCAN+SOC single point with band energies (28 atoms, 24 k-points, with a search for the band edges over many further k-points): 3.3 min on 16 vCPUs (AMD EPYC)."]}}